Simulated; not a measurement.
{"formula": "Bi2Se3", "space_group": "R-3m", "property": "a dopant's or impurity's charge states, levels and formation energy", "of": {"defect": "Nb on Bi's site"}, "series": ["Guests on Bi's site in Bi2Se3 (R-3m)", "Nb on Bi's site in different crystals"], "results": {"r²SCAN+rVV10": {"method": {"name": "r²SCAN+rVV10 supercell at one k-point, searched from several starting structures in PBEsol, corrected for its size, and set against HSE06's band edges, with the energies of the states that are stable or nearly so from a larger supercell of 95 atoms at four k-points", "program": "VASP 6.6.1 for the supercells and the alignment of the band edges, and our DFT code for the host's permittivities, gap in HSE06 and competing phases, with our own scripts for the search, the relaxations and the size correction", "known_error": "As it's run here, against 33 measured levels of 4d and 5d metals on a site (21 in Si or Ge), this method was 0.18 eV off on average, or 14% of the gap (35% at worst), and mostly too high, where guessing mid-gap is 26% off. Any that it didn't find in the gap (5) count as at its edge. That passed our mark. For impurities of all sorts it missed our pass mark in Ge, since it lacked over a fifth of the levels and it often mistook the change from one guest to another: 29 levels were 24% of the gap off on average, and mostly too high. The tests of the method as it's run here weren't blind: the calculation, and our rules for which values count, were refined after results on those cases had been seen, though nothing was fitted to them. Formation energies were checked only for 8 interstitial 3d metals in Si, and were 0.43 eV (16%) from measured ones on average, and mostly too low.", "formation_energies": "They are VASP's, all lowered by 0.02 eV, which is our DFT code's difference from it on single points at a charge of +2, each with its own elements. That is because VASP's PAW files here are lighter."}, "values": {"host_band_gap_in_HSE06_eV": 0.81, "stable_charges": [2, 1, 0], "further_charges_may_be_stable": true, "transition_levels": [{"charges": "+2/+1", "above_valence_band_eV": 0.67, "below_conduction_band_eV": 0.14}, {"charges": "+1/0", "above_valence_band_eV": null, "below_conduction_band_eV": null}], "formation_energy_with_fermi_level_at_valence_band_top_eV": {"+2": -0.22, "+1": 0.45, "0": null}, "formation_energy_with_fermi_level_in_mid_gap_eV": 0.59, "growth_for_these_energies": {"favours_the_defect": "most", "chemical_potentials_from_elements_at_0_K_eV": {"Nb": -1.57, "Bi": 0.0}, "in_equilibrium_with": ["elemental Bi", "solid Nb₅Se₈ (structure by analogy)"]}, "unpaired_electrons": {"+2": 0, "+1": 1}}, "bader_charges": {"method": "Bader's partition of r²SCAN+rVV10's density in our DFT code, on VASP's structures and spins, in units of e. They are usually much smaller than formal charges.", "by_the_cell's_charge": {"+2": {"guest": 1.8, "atom_that_it_replaces": 1.11, "nearest_neighbours": [{"element": "Se", "count": 6, "mean_charge": -0.79, "in_the_perfect_crystal": -0.78}]}, "+1": {"guest": 1.67, "atom_that_it_replaces": 1.11, "nearest_neighbours": [{"element": "Se", "count": 6, "mean_charge": -0.82, "in_the_perfect_crystal": -0.78}]}}}, "second_code": {"method": "Our DFT code repeated the stable states in r²SCAN+rVV10 as single points on VASP's structures and spins, with its own PAW files and its own energies of the elements. It then searched each for a lower electronic state, with the spin free and the atoms held. The structures, the band edges, any change in a larger supercell and any hydrogen-like estimate are taken from the first calculation, so those aren't checked.", "levels_above_valence_band": {"(+2/+1)": {"VASP_eV": 0.67, "dft_eV": 0.66, "difference_as_percent_of_the_gap": -0.4}}, "formation_energy_from_the_elements_in_mid_gap": {"VASP_eV": -0.96, "dft_eV": -0.98, "difference_as_percent": -2.2}, "search_by_charge": {"+2": "It found no state more than 0.05 eV lower.", "+1": "It found no state more than 0.05 eV lower."}}, "g0w0": {"method": "Our DFT code ran G₀W₀ from r²SCAN, without spin–orbit coupling, on the host's own cell, with a k-mesh of 7×7×3, and on the defect's closed shells, with the supercell's 50 sites and one k-point. A closed shell's quasiparticle gives the level with the atoms held, and our own code corrects that for the cell's size, taking its charge as a point. VASP's energy of the relaxation that follows is added where an electron leaves, and subtracted where one arrives. A level that takes several electrons at once is the mean of its steps. These levels weren't converged in the cell's size or checked against measurements, and a d or f level can depend strongly on the functional from which G₀W₀ starts.", "host's_gap_eV": 0.81, "levels": {"(+2/+1)": {"r²SCAN+rVV10's_level_as_percent_of_HSE06's_gap": 82, "G₀W₀'s_level_above_its_valence_band_eV": 0.73, "as_percent_of_its_gap": 91, "steps": [{"from_charge": 2, "to_charge": 1, "G₀W₀'s_level_with_the_atoms_held_eV": 0.96, "r²SCAN+rVV10's_relaxation_energy_eV": 0.13, "change_in_a_larger_supercell_eV": -0.1}]}}}}, "HSE06": {"method": {"name": "HSE06 supercell at one k-point, with the atoms relaxed from where r²SCAN+rVV10 left them after a search in PBEsol, and corrected for its size, with r²SCAN+rVV10's changes of energy in a larger supercell of 95 atoms at four k-points", "program": "Our DFT code, after the semilocal runs in VASP 6.6.1, with our own scripts for the search, the relaxations and the size correction", "known_error": "As it's run here, against 33 measured levels of 4d and 5d metals on a site (21 in Si or Ge), this method was 0.12 eV off on average, or 10% of the gap (32% at worst), and mostly too high, where guessing mid-gap is 26% off. Any that it didn't find in the gap (6) count as at its edge. That passed our mark. For impurities of all sorts it missed our pass mark in Ge, since it lacked over a fifth of the levels and it often mistook the change from one guest to another: 30 levels were 24% of the gap off on average, and mostly too high. The tests of the method as it's run here weren't blind: the calculation, and our rules for which values count, were refined after results on those cases had been seen, though nothing was fitted to them."}, "values": {"host_band_gap_eV": 0.84, "stable_charges": [2, 1, 0], "further_charges_may_be_stable": true, "transition_levels": [{"charges": "+2/+1", "above_valence_band_eV": 0.62, "below_conduction_band_eV": 0.22}, {"charges": "+1/0", "above_valence_band_eV": null, "below_conduction_band_eV": null}]}}, "DD-RSH-CAM": {"method": {"name": "DD-RSH-CAM supercell at one k-point, with the atoms relaxed from where r²SCAN+rVV10 left them after a search in PBEsol, and corrected for its size, with r²SCAN+rVV10's changes of energy in a larger supercell of 95 atoms at four k-points", "program": "Our DFT code, after the semilocal runs in VASP 6.6.1, with our own scripts for the search, the relaxations and the size correction", "known_error": "As it's run here, against 31 measured levels of 4d and 5d metals on a site (21 in Si or Ge), this method was 0.17 eV off on average, or 13% of the gap (32% at worst), and mostly too high, where guessing mid-gap is 25% off. Any that it didn't find in the gap (6) count as at its edge. That passed our mark. It gave no value for 2 more. For impurities of all sorts it missed our pass mark in Ge, since it lacked over a fifth of the levels and it often mistook the change from one guest to another: 30 levels were 23% of the gap off on average, and mostly too high. The tests of the method as it's run here weren't blind: the calculation, and our rules for which values count, were refined after results on those cases had been seen, though nothing was fitted to them."}, "values": {"host_band_gap_eV": 0.75, "stable_charges": [2, 1, 0], "further_charges_may_be_stable": true, "transition_levels": [{"charges": "+2/+1", "above_valence_band_eV": 0.52, "below_conduction_band_eV": 0.23}, {"charges": "+1/0", "above_valence_band_eV": null, "below_conduction_band_eV": null}], "capture_of_a_carrier": {"check_of_the_relaxation_energy": {"method": "r²SCAN+rVV10 in VASP, on its own structures, corrected for each cell's size", "in_the_first_supercell_at_one_k_point_eV": 0.2, "in_95_atoms_with_four_k_points_eV": 0.18}, "charge_before": 1, "captures": "hole", "zero_phonon_line_eV": 0.52, "relaxation_energy_eV": 0.2, "mean_phonon_energy_meV": 20, "huang_rhys_factor": 10.2, "classical_barrier_to_nonradiative_capture_eV": 0.12, "emission_peak_if_radiative_eV": 0.32, "emission_width_at_300_K_eV": 0.25}}}}, "formation_energy_from_the_elements_in_mid_gap": {"about": "The guest comes from its element at 0 K, and any atom that it replaces returns to its own, so no compound limits their chemical potentials. The Fermi level is in the middle of HSE06's gap, and each method has its own lowest charge there. The elements have r²SCAN's structures and magnetic orders in each method, but for weak moments and moves worth under 0.05 eV, and any change that r²SCAN found in a larger supercell is added in each. Unless it's noted otherwise, the r²SCAN and rev-vdW-DF2 values are VASP's, shifted by our DFT code's difference from it on single points in r²SCAN. The HSE06 value comes from the same code and supercells as its levels, with no dispersion forces. The rev-vdW-DF2 value comes from single points in VASP on r²SCAN's structures and spins, at each charge within 0.5 eV of the lowest in r²SCAN. HSE06's and rev-vdW-DF2's formation energies haven't been checked against measurements. HSE06's value rests on elemental Nb, and a hybrid is poorly suited to a metal with partly filled d bands.", "r²SCAN+rVV10": {"program": "VASP, shifted towards our DFT code", "charge": 2, "energy_eV": -0.98}, "HSE06": {"program": "our DFT code", "charge": 2, "energy_eV": -1.24, "by_charge_with_fermi_level_at_valence_band_top_eV": {"+2": -2.08, "+1": -1.45}}, "rev-vdW-DF2": {"program": "VASP, shifted towards our DFT code", "charge": 2, "energy_eV": -0.82}, "agreement": {"on_the_sign": "they agree", "spread_eV": 0.42, "spread_as_percent_of_the_mean_size": 41}}, "explaining_quantities": {"about": "These are for the first supercell, and the charges that came out stable, except those whose energy is only an estimate. Each functional relaxes from the last one's structure, and stops once it's predicted to gain under 8 meV more (16 in r²SCAN, after its first step), so distances may be a few hundredths of an Å off its own minimum, or still the last one's. One k-point can split bonds that should be equal, by as much as 6% for a soft centre in a narrow gap, and so a splitting of that size doesn't show a real distortion. A guest's move off its site may be false too. Orbitals are Kohn–Sham ones at the supercell's one k-point, which misses the band edges, and count from that functional's own valence-band top with no correction for the cell's charge, so they aren't transition levels. The nearest atoms needn't all be bonded.", "host_band_edges_on_r²SCAN+rVV10's_structure_with_the_mean_potentials_aligned": {"r²SCAN+rVV10": {"valence_band_top_eV": 0.0, "conduction_band_bottom_eV": 0.59}, "HSE06": {"valence_band_top_eV": -0.17, "conduction_band_bottom_eV": 0.64}}, "host_static_permittivity_in_r²SCAN_principal_values": [14.5, 81.7, 81.7], "r²SCAN+rVV10": {"moments_and_shares": "within VASP's atomic spheres", "nearest_atoms_of_the_replaced_atom_Å": {"Se": [2.84, 2.85, 2.86, 3.07, 3.07, 3.07]}, "by_charge": {"+2": {"nearest_atoms_Å": {"Se": [2.54, 2.55, 2.56, 2.73, 2.75, 2.75]}, "guest_off_its_site_Å": 0.08, "largest_move_of_a_host_atom_Å": 0.37, "the_cell's_moment_μB": 0, "highest_filled_orbital": {"eV": -0.35, "percent_on_the_guest": 2}, "lowest_empty_orbital": {"eV": 0.86, "percent_on_the_guest": 57}}, "+1": {"nearest_atoms_Å": {"Se": [2.58, 2.59, 2.61, 2.74, 2.75, 2.77]}, "guest_off_its_site_Å": 0.14, "largest_move_of_a_host_atom_Å": 0.34, "the_cell's_moment_μB": 1, "moment_on_the_guest_μB": 0.75, "highest_filled_orbital": {"eV": 0.46, "percent_on_the_guest": 59}, "lowest_empty_orbital": {"eV": 0.94, "percent_on_the_guest": 53}}}}, "HSE06": {"moments_and_shares": "Hirshfeld's and Voronoi's, in our DFT code", "nearest_atoms_of_the_replaced_atom_Å": {"Se": [2.84, 2.84, 2.85, 3.06, 3.06, 3.07]}, "by_charge": {"+2": {"nearest_atoms_Å": {"Se": [2.51, 2.52, 2.54, 2.7, 2.71, 2.72]}, "guest_off_its_site_Å": 0.11, "largest_move_of_a_host_atom_Å": 0.39, "the_cell's_moment_μB": 0, "highest_filled_orbital": {"eV": -0.33, "percent_on_the_guest": 1}, "lowest_empty_orbital": {"eV": 1.28, "percent_on_the_guest": 31}}, "+1": {"nearest_atoms_Å": {"Se": [2.57, 2.58, 2.6, 2.71, 2.72, 2.73]}, "guest_off_its_site_Å": 0.17, "largest_move_of_a_host_atom_Å": 0.35, "the_cell's_moment_μB": 1, "moment_on_the_guest_μB": 0.83, "highest_filled_orbital": {"eV": 0.3, "percent_on_the_guest": 42}, "lowest_empty_orbital": {"eV": 1.34, "percent_on_the_guest": 17}}}}, "DD-RSH-CAM": {"moments_and_shares": "Hirshfeld's and Voronoi's, in our DFT code", "nearest_atoms_of_the_replaced_atom_Å": {"Se": [2.84, 2.84, 2.85, 3.07, 3.07, 3.07]}, "by_charge": {"+2": {"nearest_atoms_Å": {"Se": [2.51, 2.52, 2.54, 2.7, 2.71, 2.71]}, "guest_off_its_site_Å": 0.12, "largest_move_of_a_host_atom_Å": 0.4, "the_cell's_moment_μB": 0, "highest_filled_orbital": {"eV": -0.36, "percent_on_the_guest": 1}, "lowest_empty_orbital": {"eV": 1.18, "percent_on_the_guest": 30}}, "+1": {"nearest_atoms_Å": {"Se": [2.57, 2.58, 2.6, 2.71, 2.72, 2.73]}, "guest_off_its_site_Å": 0.18, "largest_move_of_a_host_atom_Å": 0.36, "the_cell's_moment_μB": 1, "moment_on_the_guest_μB": 0.84, "highest_filled_orbital": {"eV": 0.19, "percent_on_the_guest": 40}, "lowest_empty_orbital": {"eV": 1.24, "percent_on_the_guest": 18}}}}}, "structure": {"host": {"relaxed_in": "r²SCAN+rVV10", "relaxed_by": "our DFT code", "cell": {"a": 4.145, "c": 29.28}, "sites": [["Bi", "6c", 0, 0, 0.3994], ["Se", "3a", 0, 0, 0], ["Se", "6c", 0, 0, 0.2143]], "starting_structure": "a measured one from the Crystallography Open Database"}, "defect_in_r²SCAN+rVV10": {"supercell_vectors_Å": [[-10.362, 3.589, 0.0], [-4.145, -4.786, -9.76], [-6.217, -5.982, 9.76]], "the_16_nearest_atoms_from_the_guest_by_charge_Å": {"+2": [["Se", 0.01, 2.1, 1.42], ["Se", -1.82, -1.06, 1.43], ["Se", 1.84, -1.06, 1.44], ["Se", -1.86, 1.07, -1.69], ["Se", 0.01, -2.17, -1.68], ["Se", 1.87, 1.08, -1.7], ["Bi", -2.1, 3.57, 0.06], ["Bi", 4.14, 0.03, 0.08], ["Bi", -2.04, -3.62, 0.08], ["Bi", 2.05, -3.62, 0.08], ["Bi", 2.13, 3.58, 0.05], ["Bi", -4.17, 0.03, 0.06], ["Bi", 2.06, -1.21, -3.78], ["Bi", 0.01, 2.39, -3.79], ["Bi", -2.07, -1.22, -3.78], ["Se", 2.06, 1.18, 4.42]], "+1": [["Se", 1.83, -1.07, 1.48], ["Se", -1.83, -1.07, 1.49], ["Se", 0.0, 2.16, 1.47], ["Se", -1.88, 1.1, -1.66], ["Se", 1.89, 1.11, -1.67], ["Se", 0.01, -2.2, -1.68], ["Bi", 4.11, 0.03, 0.12], ["Bi", -2.05, -3.58, 0.15], ["Bi", -2.08, 3.57, 0.13], ["Bi", 2.04, -3.6, 0.13], ["Bi", 2.08, 3.57, 0.14], ["Bi", -4.14, 0.03, 0.12], ["Bi", 2.05, -1.21, -3.71], ["Bi", -2.08, -1.21, -3.72], ["Bi", 0.0, 2.4, -3.73], ["Se", 0.01, -4.78, 1.7]]}}}, "notes": {"on all the methods": ["Charges from +2 to 0 were calculated, in a supercell of 50 atoms whose images lie 11.0 Å apart. There, at one mean-value k-point, away from Γ, VASP relaxed 20 defect structures with PBEsol, and then, with r²SCAN+rVV10, the best at each charge that the defect held. A relaxation stops, often at its first step in the second functional, once it is predicted to gain under 4 meV more in the first or 8 meV in the second (16 after its first step), and that gain is counted. One that runs out of steps may have up to 50 meV left. The size correction (after Kumagai and Oba) uses a static permittivity of 15 to 82 by axis. Of the structures in PBEsol, 8 began from random distortions, at charges of +2 and +1. Where PBEsol left other forms near the best there, the lowest few were relaxed in r²SCAN+rVV10 too. That stage found no clearly lower state that is counted.", "Only the nearest neighbours are listed, so longer bonds may be left out.", "Every value leaves out spin–orbit coupling, which in r²SCAN+rVV10 narrows the host's gap by 0.55 eV (91%).", "The host was relaxed with its symmetry kept. On a coarser k-mesh that both codes took, VASP's gap with the supercell's PAW files differs from our DFT code's in HSE06 by +0.001 eV (+0.1%), and in DD-RSH-CAM by +0.022 eV (+3.0%).", "DD-RSH-CAM's share of exact exchange comes from the electronic permittivity in r²SCAN, and wasn't made self-consistent. Fitted to the screening in the random-phase approximation on r²SCAN's bands, its inverse range is 1.19 Å⁻¹.", "Spin–orbit coupling closes the host's gap in r²SCAN, or nearly does, and may invert its bands, so that gap's change may understate how far the edges move.", "The search can still miss a lower structure. In 91 settled defects of a random sample, twelve further random starting structures at each charge that they held lowered the least energy at some Fermi level by over 0.1 eV in 11, in r²SCAN's first supercell. The median of those falls was 0.4 eV (17% of the gap), and the largest 1.9 eV. Counting unstable charges too, 27 of 424 states fell by over 0.1 eV. This record's values include no such further random structures.", "To scale any error here, 0.1 eV is 12% of this crystal's gap in HSE06. The tests and other runs of ours that the methods' notes cite mostly used earlier builds of the programs."], "on r²SCAN+rVV10": ["Aligned by the mean electrostatic potential, HSE06's valence-band top lies 0.17 eV below r²SCAN+rVV10's, and its conduction-band bottom 0.05 eV above r²SCAN+rVV10's, whose gap is 0.59 eV with the supercell's settings. Unless it is said below, a deep level stays put while those edges move, so its depth changes by that edge's shift.", "With r²SCAN+rVV10, VASP also relaxed the states that are stable or nearly so in a larger supercell, of 95 atoms whose images lie 14.3 Å apart, and corrected them likewise. That changed their energies by +0.32 eV at +2 and +0.22 eV at +1. In that cell they and the perfect crystal were last relaxed with four k-points in place of one, which by itself changed their energies by up to 0.24 eV. The results include those changes, while the structures are the first cell's. Any other charge takes the change of the nearest one that was repeated. Counting from the valence-band top, the first cell alone gave (+2/+1) at 0.76 eV; (+1/0) not settled. A still larger cell might move the formation energy by up to as much again, either way.", "The level (+1/0) isn't given: a further electron may well be held like the one before it, but this method can't show how deeply. It isn't known whether the defect can turn negative.", "At a charge of +2, it has 6 Se at 2.54 to 2.75 Å, where Bi had 6 Se at 2.85 to 3.08 Å. At a charge of +1, with one unpaired electron and 75% of the atoms' spin on one Nb, it has 6 Se at 2.58 to 2.77 Å, where Bi had 6 Se at 2.85 to 3.08 Å.", "Where Nb has a partly filled d or f shell, its levels are less sure, since r²SCAN misplaces such a shell.", "These numbers aren't settled, and are only for information. With the Fermi level at the valence-band top, the formation energy came out at 1.26 eV or less at a charge of 0. A bound isn't a run's energy, but that of the next charge with a weakly bound carrier added.", "With the Fermi level less than 0.11 eV above the valence-band top its energy is below zero, so it would form until it had pushed the Fermi level back.", "The chemical potentials rest on energies at 0 K in r²SCAN+rVV10, by our DFT code, of the elements, the host and any competing phases, each relaxed within its symmetry and searched for lower magnetic states in small cells. Those phases were picked from lists of known and predicted crystals by earlier calculations and learned potentials' estimates, so one may have been missed. Unmeasured cells that seem to be only the host with a little of the guest weren't counted.", "The potentials depend on a compound of which our lists have no measured structure. If it isn't really so stable, the defect would usually cost less."], "on HSE06": ["Our DFT code then relaxed the perfect cell and three of the defect's structures in HSE06, on the same lattice but without dispersion forces. The perfect cell's atoms moved by up to 0.03 Å, which gained 0.04 eV, and the defect's structures were given the same moves beforehand. The valence-band top and the gap of 0.84 eV are HSE06's by our DFT code for the crystal's own cell, whose atoms were relaxed likewise, but on a k-mesh and with its symmetry kept. That widened the gap by 0.03 eV.", "At each structure's end our DFT code searched for a lower electronic state, with the net spin free. The atoms were held in that search, so it can miss a state that is lower only once they have moved. At a charge of 0 the state that counts is that search's, with two unpaired electrons, and lies 0.59 eV below the state with no net spin from which the search began, which is part of its gain on relaxing.", "With r²SCAN+rVV10, VASP also relaxed the states that are stable or nearly so in a larger supercell, of 95 atoms whose images lie 14.3 Å apart, and corrected them likewise. That changed their energies by +0.32 eV at +2 and +0.22 eV at +1. In that cell they and the perfect crystal were last relaxed with four k-points in place of one, which by itself changed their energies by up to 0.24 eV. HSE06 wasn't run in that cell, and its energies at those charges are given the same changes. Any other charge takes the change of the nearest one that was repeated.", "As the Fermi level rises through the gap, the defect's charge goes from +2 to +1, then 0. (+2/+1) lies 0.62 eV above the valence-band top and 0.22 eV below the conduction-band bottom. (+1/0) isn't settled: at a charge of 0, a further electron may well be held like the one before it, but this method can't show by how much. It isn't known whether the defect can turn negative.", "Counting from the valence-band top, the study from r²SCAN+rVV10's energies, in HSE06's gap of 0.81 eV on r²SCAN's structure, has (+2/+1) at 0.67 eV; (+1/0) not settled.", "At a charge of +2, it has 6 Se at 2.51 to 2.72 Å, where Bi had 6 Se at 2.84 to 3.07 Å. At a charge of +1, with one unpaired electron and 78% of the atoms' spin on one Nb, it has 6 Se at 2.57 to 2.73 Å, where Bi had 6 Se at 2.84 to 3.07 Å.", "The defect's own relaxation in HSE06 gained 0.03 eV at +2, 0.01 eV at +1 and 0.67 eV at 0.", "At a charge of +1 the defect can capture a hole from the valence-band top, which frees 0.62 eV. The atoms then move, by 2.2 amu^½ Å in mass-weighted distance, and give 0.22 eV to phonons, so the emission peaks at 0.40 eV. Of that relaxation, 0.11 eV is the correction for the cell's size, mostly for the ions' polarisation beyond it. The motion and its forces are only those within the cell. By the forces that set off that motion, the phonons' mean energy is 20 meV, and so the Huang–Rhys factor is 11. That makes the band 0.15 eV wide at half its height in the cold, and 0.26 eV at 300 K. The two states' parabolas cross 0.19 eV up, which is the classical barrier to capture without light. Any error in HSE06's gap passes into these energies. Stiff modes rule the phonons' mean energy, so the Huang–Rhys factor is a lower bound. This isn't the light of a transition within Nb's own d or f shells, which wasn't calculated. This hybrid's light, as it's calculated here, wasn't checked against measurement.", "Where Nb has a partly filled d or f shell, its levels are less sure, since its starting structures and spins come from semilocal functionals, and a hybrid too can misplace such a shell.", "These further numbers aren't settled. By HSE06's own states, at +2, +1 and 0, (+1/0) lies 0.09 eV inside the conduction band."], "on DD-RSH-CAM": ["Our DFT code then relaxed the perfect cell and three of the defect's structures in DD-RSH-CAM, on the same lattice but without dispersion forces. The perfect cell's atoms moved by up to 0.01 Å, which gained 0.01 eV, and the defect's structures were given the same moves beforehand. The valence-band top and the gap of 0.75 eV are DD-RSH-CAM's by our DFT code for the crystal's own cell, whose atoms were relaxed likewise, but on a k-mesh and with its symmetry kept. That widened the gap by 0.02 eV. DD-RSH-CAM's share of exact exchange falls from 100% at short range to 6% at long range, which is the inverse of the crystal's electronic permittivity, and is half way between at 0.4 Å.", "At each structure's end our DFT code searched for a lower electronic state, with the net spin free. The atoms were held in that search, so it can miss a state that is lower only once they have moved. At a charge of 0 the state that counts is that search's, with two unpaired electrons, and lies 0.61 eV below the state with no net spin from which the search began, which is part of its gain on relaxing.", "With r²SCAN+rVV10, VASP also relaxed the states that are stable or nearly so in a larger supercell, of 95 atoms whose images lie 14.3 Å apart, and corrected them likewise. That changed their energies by +0.32 eV at +2 and +0.22 eV at +1. In that cell they and the perfect crystal were last relaxed with four k-points in place of one, which by itself changed their energies by up to 0.24 eV. DD-RSH-CAM wasn't run in that cell, and its energies at those charges are given the same changes. Any other charge takes the change of the nearest one that was repeated.", "As the Fermi level rises through the gap, the defect's charge goes from +2 to +1, then 0. (+2/+1) lies 0.52 eV above the valence-band top and 0.23 eV below the conduction-band bottom. (+1/0) isn't settled: at a charge of 0, a further electron may well be held like the one before it, but this method can't show by how much. It isn't known whether the defect can turn negative.", "Counting from the valence-band top, the study from r²SCAN+rVV10's energies, in HSE06's gap of 0.8 eV, has (+2/+1) at 0.67 eV; (+1/0) not settled. That puts (+2/+1) 0.14 eV below HSE06's conduction-band bottom.", "At a charge of +2, it has 6 Se at 2.51 to 2.71 Å, where Bi had 6 Se at 2.85 to 3.08 Å. At a charge of +1, with one unpaired electron and 78% of the atoms' spin on one Nb, it has 6 Se at 2.57 to 2.73 Å, where Bi had 6 Se at 2.85 to 3.08 Å.", "The defect's own relaxation in DD-RSH-CAM gained 0.04 eV at +2, 0.01 eV at +1 and 0.65 eV at 0.", "At a charge of +1 the defect can capture a hole from the valence-band top, which frees 0.52 eV. The atoms then move, by 2.1 amu^½ Å in mass-weighted distance, and give 0.20 eV to phonons, so the emission peaks at 0.32 eV. Of that relaxation, 0.11 eV is the correction for the cell's size, mostly for the ions' polarisation beyond it. The motion and its forces are only those within the cell. By the forces that set off that motion, the phonons' mean energy is 20 meV, and so the Huang–Rhys factor is 10. That makes the band 0.15 eV wide at half its height in the cold, and 0.25 eV at 300 K. The two states' parabolas cross 0.12 eV up, which is the classical barrier to capture without light. Any error in DD-RSH-CAM's gap passes into these energies. Stiff modes rule the phonons' mean energy, so the Huang–Rhys factor is a lower bound. This isn't the light of a transition within Nb's own d or f shells, which wasn't calculated. This hybrid's light, as it's calculated here, wasn't checked against measurement.", "Where Nb has a partly filled d or f shell, its levels are less sure, since its starting structures and spins come from semilocal functionals, and a hybrid too can misplace such a shell.", "These further numbers aren't settled. By DD-RSH-CAM's own states, at +2, +1 and 0, (+1/0) lies 0.06 eV inside the conduction band."]}, "run_times": ["HSE06 single point, with a search for lower states, in our DFT code, 2 runs (50 atoms): 106 to 181 s each on 8 vCPUs (AMD EPYC).", "HSE06 relaxation, with a search for lower states, in our DFT code, 4 runs (50 atoms): 203 to 2,657 s each on 8 vCPUs (AMD EPYC, Intel Xeon).", "HSE06 band edges of the host in our DFT code (5 atoms): 5 s on 16 vCPUs (AMD EPYC).", "HSE06 relaxation of the host's own cell in our DFT code (5 atoms): 45 s on 8 vCPUs (Intel Xeon).", "HSE06 band edges of the host in our DFT code (5 atoms): 14 s on 8 vCPUs (AMD EPYC).", "DD-RSH-CAM single point, with a search for lower states, in our DFT code, 2 runs (50 atoms): 133 to 342 s each on 8 vCPUs (AMD EPYC).", "DD-RSH-CAM relaxation, with a search for lower states, in our DFT code, 4 runs (50 atoms): 187 to 2,221 s each on 8 vCPUs (AMD EPYC, Intel Xeon).", "DD-RSH-CAM band edges of the host in our DFT code, 2 runs (5 atoms): 8 to 17 s each on 16 vCPUs (AMD EPYC, Intel Xeon).", "DD-RSH-CAM relaxation of the host's own cell in our DFT code (5 atoms): 32 s on 8 vCPUs (AMD EPYC).", "HSE06 single point of a reference in our DFT code, 2 runs (1 to 2 atoms): 16 to 20 s each on 8 vCPUs (AMD EPYC).", "r²SCAN+rVV10 single point, with a search for lower states, in our DFT code, 3 runs (50 atoms): 154 to 440 s each on 8 vCPUs (Intel Xeon).", "r²SCAN+rVV10 single point of a reference in our DFT code, 2 runs (1 to 2 atoms): 3 to 14 s each on 8 vCPUs (AMD EPYC, Intel Xeon).", "G₀W₀ of the host in our DFT code (5 atoms): 35 s on 16 vCPUs (AMD EPYC).", "G₀W₀ of a doped supercell in our DFT code (50 atoms): 76 s on 16 vCPUs (AMD EPYC)."]}